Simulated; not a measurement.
{"title": "A matched pair for the selective deposition of HfO₂: HfCp(NMe₂)₃, with Hhfac as the inhibitor, on Cu(111) and on SiO₂", "precursor": "HfCp(NMe₂)₃ [(cyclopentadienyl)tris(dimethylamido)hafnium]", "inhibitor": "Hhfac [hexafluoroacetylacetone (enol)]", "co-reactant": "H₂O [water]", "series": ["Selective deposition: HfCp(NMe₂)₃ [(cyclopentadienyl)tris(dimethylamido)hafnium], after each inhibitor, on two surfaces. The first is bare Cu(111), and the second is amorphous SiO₂ with 4.1 OH per nm²"], "method": "Plane-wave PAW DFT, on periodic slabs. Learned potentials quenched any glass and proposed the poses and paths, and r²SCAN+rVV10 refined the lowest, so it gives the structures, bond lengths and charges. The other functionals' energies are single points on those structures, with hybrids only where the slab has a gap. A lower pose or path may exist, and only a few sorts of first reaction were searched. On a layer those were up to three sorts at what is left of the surface, and one attack on the inhibitor.", "known_errors": "Such calculations failed our test of whether they predict a measured selectivity. A kinetic rule, which we fixed beforehand, turned their energies into a call of growth on one surface, on the other, or with no selectivity. It was right for 22 of 50 published cases (44%), where always saying “no selectivity” is right for 25. Of the 25 selective cases it got 6 and had 3 backwards, and it called 9 of the other 25 selective. Where all the functionals agreed it was right for 19 of 38. On 24 further cases it got 11, as does that same guess. This tests the slabs, the energies and that rule together, and says nothing of any one energy's accuracy. The simpler comparisons of rates that are given here weren't tested themselves, and neither they nor the methods' agreement should be read as a forecast of whether or where a film grows. Each surface is one small, ideal patch, which is taken to stay as it is. A rate is that of the most reactive site that was found, however scarce, so a face with few such sites can seem as reactive as one with many. Steps, grain boundaries, dirt, later reactions, the precursor's decomposition in the gas and the growth of nuclei are left out, so a ratio of first steps' rates isn't a film's selectivity. This method's transition states missed our check against measurements: r²SCAN+rVV10 put 18 of 19, mostly of small molecules on silicon and metals, lower against the gas than experiments do, and was off by 0.38 eV on average (76% of their mean size, or 3.7 decades in a rate at 250 °C), and rev-vdW-DF2 by 0.30 eV (59%). A second check judged r²SCAN+rVV10's mean errors by pass marks that we fixed beforehand. Its measurements are mostly of small molecules, and its desorptions mostly of weakly bound ones, near 200 K. The 55 free-energy barriers to desorption from metals were 22% off, mostly too high, which passes, but is no better than guessing one value for all (rev-vdW-DF2 was 30% off, mostly too low, and misses). Without Au and Ag r²SCAN+rVV10's error is 32%, which would miss. The 31 on bare oxides and graphite were 18% off, which passes (rev-vdW-DF2 was 29% off, and misses). The 20 prefactors of desorption were 1.5 decades off, mostly too high, which only just passes, but is no better than guessing one value for all. The 16 free-energy barriers to a first reaction on metals were 26% off, mostly too low, which misses (rev-vdW-DF2 was 26% off, mostly too low, and misses). The 14 free-energy barriers to a layer's decomposition on metals were 51% off, mostly too high, which misses, and is no better than guessing one value for all (rev-vdW-DF2 was 50% off, and misses). The worst was four times too high, in a perfect layer that left its fragments no free site, and 3 more layers gave no value. The 10 chances that a precursor reacts at a collision were 4.2 decades off, too high in 8, which misses, and is no better than guessing one value for all (rev-vdW-DF2 was 4.0 decades off, too high in 8, and misses). About half of those references are our estimates from the dose that saturates a face, whereas the calculation is for its best site. The 12 chances that H₂ or CH₄ reacts at a collision with a metal were 1.6 decades off, too high in 12, which passes (rev-vdW-DF2 was 1.0 decades off, too high in 10, and passes). The 43 full layers' densities were 27% off, which misses. On metals the outcome was right for 42 of 43 molecules that react on heating, and 18 of 27 that leave whole, which misses. Another 5 of its slowest cases hadn't ended. No rate was checked for a precursor of Mo, Ru or Hf, on a native oxide, or for any precursor on a layer. The SiO₂ slab isn't in its lowest form. The values here count from the slab as it was prepared, unless they say otherwise.", "definitions": "Energies are electronic ones, in eV, with no zero-point term. A binding energy, a top and a reaction energy count from the surface and the molecule apart, and are negative where they lie lower. A reaction's top is its highest saddle, or what stands in for one, and its products may lie higher still. Its barrier is that top above the whole molecule's bound state, as it's given. No barrier was searched between that state and the gas or a path's start, so the desorption barrier is taken as the binding's size. A reaction's values are those of the site where its path was followed, and its product may lie lower at another. A table of the fastest reaction's rates takes each method's own fastest at each temperature. But on a layer each reaction's way in from the gas was followed too, and gives the top where it's the harder step. A layer's loss counts from the intact layer, with any co-reactant apart. It's that of one of the better-held molecules, so a weaker one may go sooner, and the last ones later. A method that has no value for it is given r²SCAN+rVV10's in the fates. Those and the uptakes are a freshly dosed layer's, before any co-reactant. A star marks what is bound to the surface, and ·H a molecule or ligand that has taken up a hydrogen.", "rates": {"about": "Rates are by transition-state theory, from each named method's energies on r²SCAN+rVV10's structures, with a value for each temperature. The spread is the range of the methods' logarithms. rev-vdW-DF2 and optB88-vdW are close kin, so their agreement shows little. Gases are ideal, with their translation, rigid rotation, symmetry number and spin. Calculated vibrations are r²SCAN+rVV10's harmonic ones, of the whole molecule and of the surface's light atoms that it engages. A small imaginary one counts as real, and any under 50 cm⁻¹ is raised to that. Estimated vibrations come from a rule of ours, which turns a gas's rigid motions into soft vibrations and is fitted to calculated ones, so their prefactors are only typical ones. On 919 calculated states, most of them outside that fit, it misses the free energy's thermal part by 12% on average (about 13-fold in a rate at 280 °C), and by far more with bulky ligands, so it's shifted to match a like calculated state where there is one. For a bulky precursor that is bonded or reacting on an insulator's layer, that shift instead comes from fits of ours to how tightly its structure is held, made on about 4,000 calculated states. With each face left out in turn, they miss those states' thermal part by 5% on average (about threefold in a rate at 250 °C). They're less sure in the most crowded states, and at a top that is no saddle. On a conductor's layer the same fits are used, and are less sure, since they were made on insulators. They're corrected there by half of their mean miss on the clean face, for that precursor or else for others. Every site is taken to cover 0.2 nm², to match the calculated one, to ignore its neighbours and to trap each molecule that strikes it while it's empty. Desorption follows from that by detailed balance. “At once” marks a constant over kT/h, about 10¹³ s⁻¹, where this theory fails and no spread is given. A reaction's rate is how fast an unreacted site is converted for good, if that were its only reaction. A product can fall back until its by-product leaves, or until a further step uses it up, which is assumed to take a second. Only the time that a site spends unreacted is counted, so a rate can exceed that step's. A layer's group that leaves as a molecule counts as lost only once it's in the gas. An H atom that splits off an arriving molecule on a metal is assumed not to return. The rate includes the wait for a molecule, so it can't exceed the collisions, and methods that all reach that limit may still differ on the barrier. Tunnelling, other conformers and a weakly bound molecule's free gliding are left out, so the spread isn't the whole error. These are single steps on an ideal face, and not rates of growth.", "celsius": [150, 250, 350], "pressures_Pa": {"precursor": 10, "inhibitor": 100, "co-reactant": 100}}, "surfaces": {"Cu(111)": {"is": "bare Cu(111)", "work_function_eV": {"r²SCAN+rVV10": 4.93}}, "SiO₂": {"is": "amorphous SiO₂ with 4.1 OH per nm²", "note": "This is one patch of 1.5 nm² of one glass, whose sites differ from each other and from other patches'. It has strained small rings, and hollows about 5 Å deep.", "slab's_band_edges_from_the_vacuum_eV": {"r²SCAN+rVV10": {"highest_filled": -8.15, "lowest_empty": -1.93}, "HSE06-D3(BJ)": {"highest_filled": -9.09, "lowest_empty": -1.75}}}}, "precursor_on_the_clean_surfaces": {"Cu(111)": {"cell": "0.88 nm², 64 atoms before the gas, 4×4 k-points and 510 eV", "doubts": ["Some of these results are doubtful; see the notes after them."], "whole_molecule": {"held_by": "3 bonds between its N and the face's Cu and 3 bonds between its Hf and the face's Cu", "shortest_distances_Å": {"its N to the face's Cu": 2.24, "its Hf to the face's Cu": 3.09}, "its_most_stretched_bond": "Hf–N, by 4%", "bader_charge_of_the_bound_molecule_e": 0.0, "binding_energy_eV": {"r²SCAN+rVV10": -1.37, "rev-vdW-DF2": -0.8, "optB88-vdW": -1.01, "spread": "0.57 eV (42%)"}, "vibrations": "calculated", "desorption": {"log10_prefactor_per_second_at_250_C": 21.4, "log10_rate_constant_per_second": {"r²SCAN+rVV10": [5.9, 8.9, 10.8], "rev-vdW-DF2": [12.6, "at once", "at once"], "optB88-vdW": [10.1, 12.3, "at once"], "spread": [6.7, null, null]}}}, "fastest_reaction_by_r²SCAN+rVV10_at_250_C": {"equation": "HfCp(NMe₂)₃ → C₁₁H₂₂HfN₃* + H*, by C–H scission", "doubts": ["Some of these results are doubtful; see the notes after them."], "sort": "scission of one of its C–H bonds", "lengths_at_its_top_Å": {"C–H, parting": 1.83}, "bader_charge_of_the_gas's_atoms_at_its_end_e": 0.03, "barrier_eV": {"r²SCAN+rVV10": 0.72, "rev-vdW-DF2": 0.46, "optB88-vdW": 0.47, "spread": "0.26 eV (36%)"}, "reaction_energy_eV": {"r²SCAN+rVV10": -0.87, "rev-vdW-DF2": -0.5, "optB88-vdW": -0.7, "spread": "0.37 eV (43%)"}, "vibrations": "calculated", "log10_prefactor_per_second_at_250_C": 15.0, "notes_on_the_results": {"doubts": ["By r²SCAN+rVV10 at 250 °C its H could return within a second, so its rate holds only if that H is carried off."]}}, "log10_rate_of_the_fastest_reaction_per_site_per_second": {"r²SCAN+rVV10": [4.1, 3.9, 3.3], "rev-vdW-DF2": [2.5, 1.6, 0.9], "optB88-vdW": [4.0, 3.3, 2.5], "spread": [1.6, 2.3, 2.4]}, "other_reactions": [{"equation": "HfCp(NMe₂)₃ → Hf(C₅H₅)(NMe₂)₂* + NMe₂*", "doubts": ["Some of these results are doubtful; see the notes after them."], "r²SCAN+rVV10": {"reaction_energy_eV": -1.3}, "notes_on_the_results": {"doubts": ["At 250 °C its product mostly falls back.", "On its path the molecule comes near its periodic image, so the values include that contact."]}}, {"equation": "HfCp(NMe₂)₃ → Hf(NMe₂)₃* + C₅H₅*", "doubts": ["Some of these results are doubtful; see the notes after them."], "r²SCAN+rVV10": {"reaction_energy_eV": -1.75}, "notes_on_the_results": {"doubts": ["Another proposed path, which might be lower, came to nothing in DFT.", "On its path the molecule comes near its periodic image, so the values include that contact.", "Its reaction energy is that of a lower form of the product, to which no way was calculated."]}}], "notes_on_the_results": {"doubts": ["The bound molecule comes within 2.3 Å of its periodic image, so its energy includes that contact."]}}, "SiO₂": {"cell": "1.45 nm², 101 atoms before the gas, 1×1 k-points and 540 eV", "doubts": ["Some of these results are doubtful; see the notes after them."], "whole_molecule": {"held_by": "1 hydrogen bond between its N and the face's H", "shortest_distances_Å": {"its N to the face's H": 1.6}, "its_most_stretched_bond": "Hf–N, by 5%", "bader_charge_of_the_bound_molecule_e": 0.15, "binding_energy_eV": {"r²SCAN+rVV10": -1.3, "rev-vdW-DF2": -1.15, "optB88-vdW": -1.51, "HSE06-D3(BJ)": -1.37, "ωB97M-V": -1.32, "spread": "0.36 eV (28%)"}, "vibrations": "calculated", "desorption": {"log10_prefactor_per_second_at_250_C": 20.6, "log10_rate_constant_per_second": {"r²SCAN+rVV10": [6.2, 9.0, 10.9], "rev-vdW-DF2": [8.0, 10.4, 12.0], "optB88-vdW": [3.7, 6.9, 9.1], "HSE06-D3(BJ)": [5.4, 8.3, 10.3], "ωB97M-V": [6.0, 8.8, 10.7], "spread": [4.3, 3.5, 2.9]}}}, "fastest_reaction_by_r²SCAN+rVV10_at_250_C": {"equation": "O–H* + HfCp(NMe₂)₃ → O–Hf(C₅H₅)(NMe₂)₂* + HNMe₂", "sort": "exchange of its NMe₂ with the face's O–H", "lengths_at_its_top_Å": {"O–H, parting": 1.85, "H–N, forming": 1.02, "Hf–O, forming": 2.92}, "barrier_eV": "Its top lies below the bound state that is given.", "reaction_energy_with_the_by_product_in_the_gas_eV": {"r²SCAN+rVV10": -1.74, "rev-vdW-DF2": -1.66, "optB88-vdW": -1.95, "HSE06-D3(BJ)": -1.9, "ωB97M-V": -1.85, "spread": "0.29 eV (17%)"}, "desorption_barrier_of_the_by_product_eV": {"r²SCAN+rVV10": 0.58, "rev-vdW-DF2": 0.46, "optB88-vdW": 0.57, "HSE06-D3(BJ)": 0.44, "ωB97M-V": 0.62, "spread": "0.18 eV (31%)"}, "vibrations": "calculated"}, "log10_rate_of_the_fastest_reaction_per_site_per_second": {"r²SCAN+rVV10": [4.1, 4.1, 4.0], "rev-vdW-DF2": [4.1, 4.1, 4.0], "optB88-vdW": [4.1, 4.1, 4.0], "HSE06-D3(BJ)": [4.1, 4.1, 4.0], "ωB97M-V": [4.1, 4.1, 4.0], "spread": [0.0, 0.0, 0.0]}, "other_reactions": [{"equation": "O–H* + HfCp(NMe₂)₃ → O–Hf(NMe₂)₃* + CpH", "doubts": ["Some of these results are doubtful; see the notes after them."], "r²SCAN+rVV10": {"reaction_energy_with_the_by_product_in_the_gas_eV": -0.67}, "notes_on_the_results": {"doubts": ["Another proposed path, which might be lower, came to nothing in DFT."]}}], "notes_on_the_results": {"doubts": ["One of its paths starts from a minimum at about -1.8 eV in r²SCAN+rVV10, which lies below the bound molecule but wasn't counted as whole. A molecule that settles there is held more firmly, and may face higher barriers, than is given."]}}}, "inhibitor_on_the_clean_surfaces": {"Cu(111)": {"cell": "0.88 nm², 64 atoms before the gas, 4×4 k-points and 570 eV", "whole_molecule": {"held_by": "2 bonds between its C and the face's Cu and 2 bonds between its O and the face's Cu", "shortest_distances_Å": {"its C to the face's Cu": 2.02, "its O to the face's Cu": 2.09}, "its_most_stretched_bond": "C–O, by 10%", "bader_charge_of_the_bound_molecule_e": -1.05, "binding_energy_eV": {"r²SCAN+rVV10": -0.82, "rev-vdW-DF2": -0.12, "optB88-vdW": -0.27, "spread": "0.70 eV (85%)"}, "vibrations": "calculated", "desorption": {"log10_prefactor_per_second_at_250_C": 18.2, "log10_rate_constant_per_second": {"r²SCAN+rVV10": [8.9, 10.7, 11.9], "rev-vdW-DF2": ["at once", "at once", "at once"], "optB88-vdW": ["at once", "at once", "at once"]}}}, "fastest_reaction_by_r²SCAN+rVV10_at_250_C": {"equation": "Hhfac → hfac* + H*, by O–H scission", "doubts": ["Some of these results are doubtful; see the notes after them."], "sort": "scission of its O–H bond", "lengths_at_its_top_Å": {"O–H, parting": 1.29}, "bader_charge_of_the_gas's_atoms_at_its_end_e": -1.14, "barrier_eV": {"r²SCAN+rVV10": 0.84, "rev-vdW-DF2": 0.52, "optB88-vdW": 0.48, "spread": "0.36 eV (43%)"}, "top_eV": {"r²SCAN+rVV10": 0.01, "rev-vdW-DF2": 0.4, "optB88-vdW": 0.21, "spread": "0.39 eV"}, "vibrations": "calculated", "log10_prefactor_per_second_at_250_C": 14.1, "notes_on_the_results": {"doubts": ["By r²SCAN+rVV10 at 250 °C its H could return within a second, so its rate holds only if that H is carried off."]}}, "log10_rate_of_the_fastest_reaction_per_site_per_second": {"r²SCAN+rVV10": [2.1, 1.8, 1.7], "rev-vdW-DF2": [-2.6, -1.9, -1.4], "optB88-vdW": [-0.3, -0.1, 0.1], "spread": [4.7, 3.7, 3.1]}, "other_reactions": [{"equation": "Hhfac → C₅HF₆O₂* + H*, by C–H scission"}]}, "SiO₂": {"cell": "1.45 nm², 101 atoms before the gas, 1×1 k-points and 570 eV", "whole_molecule": {"held_by": "1 hydrogen bond between its O and the face's H", "shortest_distances_Å": {"its O to the face's H": 1.84}, "bader_charge_of_the_bound_molecule_e": 0.0, "binding_energy_eV": {"r²SCAN+rVV10": -0.92, "rev-vdW-DF2": -0.8, "optB88-vdW": -1.08, "HSE06-D3(BJ)": -0.84, "ωB97M-V": -0.91, "spread": "0.28 eV (30%)"}, "vibrations": "calculated", "desorption": {"log10_prefactor_per_second_at_250_C": 18.2, "log10_rate_constant_per_second": {"r²SCAN+rVV10": [8.7, 10.5, 11.8], "rev-vdW-DF2": [10.1, 11.7, 12.7], "optB88-vdW": [6.8, 9.0, 10.5], "HSE06-D3(BJ)": [9.7, 11.3, 12.4], "ωB97M-V": [8.8, 10.6, 11.8], "spread": [3.3, 2.7, 2.2]}}}, "fastest_reaction_by_r²SCAN+rVV10_at_250_C": {"equation": "OH* + Hhfac → hfac* + H₂O", "sort": "condensation of its O–H with the face's O–H group", "lengths_at_its_top_Å": {"O–H, parting": 1.34, "Si–O, parting": 1.76, "H–O, forming": 1.1, "Si–O, forming": 2.14}, "barrier_eV": {"r²SCAN+rVV10": 1.14, "rev-vdW-DF2": 1.18, "optB88-vdW": 1.2, "HSE06-D3(BJ)": 1.27, "ωB97M-V": 1.27, "spread": "0.13 eV (11%)"}, "top_eV": {"r²SCAN+rVV10": 0.22, "rev-vdW-DF2": 0.39, "optB88-vdW": 0.13, "HSE06-D3(BJ)": 0.43, "ωB97M-V": 0.36, "spread": "0.30 eV (136%)"}, "reaction_energy_with_the_by_product_in_the_gas_eV": {"r²SCAN+rVV10": 0.0, "rev-vdW-DF2": 0.1, "optB88-vdW": -0.19, "HSE06-D3(BJ)": 0.01, "ωB97M-V": -0.12, "spread": "0.29 eV"}, "desorption_barrier_of_the_by_product_eV": {"r²SCAN+rVV10": 0.39, "rev-vdW-DF2": 0.31, "optB88-vdW": 0.36, "HSE06-D3(BJ)": 0.31, "ωB97M-V": 0.35, "spread": "0.08 eV (21%)"}, "vibrations": "calculated", "log10_prefactor_per_second_at_250_C": 10.7}, "log10_rate_of_the_fastest_reaction_per_site_per_second": {"r²SCAN+rVV10": [-5.2, -4.7, -4.4], "rev-vdW-DF2": [-7.2, -6.3, -5.7], "optB88-vdW": [-4.1, -3.8, -3.6], "HSE06-D3(BJ)": [-7.7, -6.8, -6.1], "ωB97M-V": [-6.9, -6.1, -5.5], "spread": [3.6, 3.0, 2.5]}, "other_reactions": [{"equation": "Hhfac → hfac* + H*, by O–H scission, opening one of the face's Si–O bonds", "notes_on_the_results": {"doubts": ["At 250 °C its product mostly falls back."]}}]}}, "inhibitor_layers": {"Cu(111)": {"form": "a layer of C₅HO₂F₆ from Hhfac, held by O–Cu bonds (Hhfac → C₅HO₂F₆* + ½ H₂)", "molecules_in_the_cell": 4, "molecules_per_nm2": 2.7, "height_Å": 5.1, "bonds_to_the_face": {"O–Cu": {"for_each_molecule": 2.8, "mean_Å": 2.11}}, "share_of_the_face_hidden_from_above": 0.97, "widest_opening_from_above_Å": 0.8, "widest_opening_with_one_missing_Å": 3.9, "energy_of_adding_the_first_eV": {"r²SCAN+rVV10": -0.8, "rev-vdW-DF2": -0.25, "optB88-vdW": -0.47, "spread": "0.55 eV (69%)"}, "loss_by_H₂O": {"equation": "C₅HF₆O₂* + H₂O → Hhfac + OH*", "doubts": ["Some of these results are doubtful; see the notes after them."], "top_eV": {"r²SCAN+rVV10": 0.13, "rev-vdW-DF2": 0.49, "optB88-vdW": 0.54, "spread": "0.41 eV (315%)"}, "reaction_energy_with_the_by_product_in_the_gas_eV": {"r²SCAN+rVV10": 0.79, "rev-vdW-DF2": 0.36, "optB88-vdW": 0.8, "spread": "0.44 eV (56%)"}, "vibrations": "calculated", "log10_rate_per_molecule_per_second": {"r²SCAN+rVV10": [-2.0, -0.6, -0.2], "rev-vdW-DF2": [-5.5, -4.3, -3.5], "optB88-vdW": [-5.9, -4.6, -3.7], "spread": [3.9, 4.0, 3.5]}, "notes_on_the_results": {"doubts": ["This is of H₂O's binding. The face has rearranged under the bound molecule, in that 2 of its Cu–O bonds parted. The binding includes that, and no barrier to it was searched for."]}}}, "SiO₂": {"form": "a layer of C₅HO₂F₆ from Hhfac, held by O–Si bonds, in place of some of the face's OH (Hhfac + OH* → C₅HO₂F₆* + H₂O)", "molecules_in_the_cell": 4, "molecules_per_nm2": 2.8, "height_Å": 4.3, "bonds_to_the_face": {"O–Si": {"for_each_molecule": 1.0, "mean_Å": 1.66}}, "hydrogen_bonds": {"the face's O–H to its O": {"for_each_molecule": 0.5, "mean_Å": 1.79}}, "share_of_the_face_hidden_from_above": 0.89, "widest_opening_from_above_Å": 2.5, "widest_opening_with_one_missing_Å": 3.8, "face's_protons_left_in_the_cell": {"O–H": 2}, "energy_of_adding_the_first_eV": {"r²SCAN+rVV10": 0.0, "rev-vdW-DF2": 0.1, "optB88-vdW": -0.19, "HSE06-D3(BJ)": 0.01, "ωB97M-V": -0.12, "spread": "0.29 eV"}, "notes_on_the_results": {"doubts": ["By r²SCAN+rVV10 this form wouldn't be taken up in 100 s at 100 Pa and then stay for a second, between 100 and 300 °C, so the layer may not form.", "At 200 °C, with the inhibitor at 100 Pa and what it gives off at 0.1 Pa, this layer's free energy is about 0.9 eV a cell above that of a layer of 1 molecule, by r²SCAN+rVV10 and a lone molecule's thermal terms. So it would fill only with more of the inhibitor, or less of that gas."]}}}, "precursor_on_a_full_layer": {"Cu(111)": {"cell": "1.48 nm², with 164 atoms in the slab and its layer, 2×2 k-points and a cutoff of 570 eV", "not_searched": ["The clean face's reaction HfCp(NMe₂)₃ → Hf(NMe₂)₃* + C₅H₅* wasn't searched here."], "whole_molecule": {"held_by": "no bond or hydrogen bond, going by distances", "shortest_distances_Å": {"its H to an inhibitor's F": 2.41}, "height_of_its_Hf_above_the_undisturbed_layer's_highest_heavy_atom_Å": 2.8, "bader_charge_of_the_bound_molecule_e": 0.12, "binding_energy_eV": {"r²SCAN+rVV10": -0.68, "rev-vdW-DF2": -0.53, "optB88-vdW": -0.85, "spread": "0.32 eV (47%)"}, "vibrations": "estimated", "desorption": {"log10_rate_constant_per_second": {"r²SCAN+rVV10": [12.3, "at once", "at once"], "rev-vdW-DF2": ["at once", "at once", "at once"], "optB88-vdW": [10.3, 12.0, "at once"]}}}, "fastest_reaction_by_r²SCAN+rVV10_at_250_C": {"equation": "HfCp(NMe₂)₃ → C₁₁H₂₂HfN₃* + H*, by C–H scission", "doubts": ["Some of these results are doubtful; see the notes after them."], "sort": "scission of one of its C–H bonds", "lengths_at_its_top_Å": {"C–H, parting": 1.71}, "barrier_eV": {"r²SCAN+rVV10": 1.29, "rev-vdW-DF2": 1.5, "optB88-vdW": 1.36, "spread": "0.21 eV (16%)"}, "top_eV": {"r²SCAN+rVV10": 0.61, "rev-vdW-DF2": 0.97, "optB88-vdW": 0.51, "spread": "0.46 eV (75%)"}, "reaction_energy_eV": {"r²SCAN+rVV10": -0.34, "rev-vdW-DF2": -0.28, "optB88-vdW": -0.68, "spread": "0.40 eV (118%)"}, "vibrations": "estimated", "log10_prefactor_per_second_at_250_C": 10.8, "notes_on_the_results": {"doubts": ["By r²SCAN+rVV10 at 250 °C its H could return within a second, so its rate holds only if that H is carried off.", "Its saddle wasn't followed down to the reactants and the products.", "Its product has a HfC₁₁H₂₂N₃ with no bond to the face or the layer. Whether that would stay wasn't calculated.", "The search moved inhibitors by up to 3.2 Å across the face, and the energies include that. No barrier to those moves was calculated, so the layer may block more than this shows."]}}, "log10_rate_of_the_fastest_reaction_per_site_per_second": {"r²SCAN+rVV10": [-11.3, -10.0, -9.1], "rev-vdW-DF2": [-15.7, -13.6, -12.1], "optB88-vdW": [-10.2, -9.1, -8.4], "spread": [5.5, 4.5, 3.7]}}, "SiO₂": "It wasn't calculated, since this layer isn't shown to stay at any of these temperatures, by any of the methods."}, "precursor_on_a_layer_with_one_molecule_missing": {"Cu(111)": {"cell": "1.48 nm², with 150 atoms in the slab and its layer, 2×2 k-points and a cutoff of 570 eV", "doubts": ["Some of these results are doubtful; see the notes after them."], "not_searched": ["The clean face's reaction HfCp(NMe₂)₃ → Hf(NMe₂)₃* + C₅H₅* wasn't searched here."], "whole_molecule": {"held_by": "no bond or hydrogen bond, going by distances", "shortest_distances_Å": {"its H to the face's Cu": 1.99}, "height_of_its_Hf_above_the_undisturbed_layer's_highest_heavy_atom_Å": 0.5, "bader_charge_of_the_bound_molecule_e": 0.16, "binding_energy_eV": {"r²SCAN+rVV10": -1.24, "rev-vdW-DF2": -0.91, "optB88-vdW": -1.43, "spread": "0.52 eV (42%)"}, "vibrations": "estimated", "desorption": {"log10_prefactor_per_second_at_250_C": 19.1, "log10_rate_constant_per_second": {"r²SCAN+rVV10": [5.6, 8.2, 10.0], "rev-vdW-DF2": [9.6, 11.5, 12.7], "optB88-vdW": [3.5, 6.5, 8.5], "spread": [6.1, 5.0, 4.2]}}}, "fastest_reaction_by_r²SCAN+rVV10_at_250_C": {"equation": "HfCp(NMe₂)₃ → C₁₁H₂₂HfN₃* + H*, by C–H scission", "doubts": ["Some of these results are doubtful; see the notes after them."], "sort": "scission of one of its C–H bonds", "lengths_at_its_top_Å": {"C–H, parting": 1.7}, "barrier_eV": {"r²SCAN+rVV10": 0.6, "rev-vdW-DF2": 0.59, "optB88-vdW": 0.64, "spread": "0.05 eV (8%)"}, "reaction_energy_eV": {"r²SCAN+rVV10": -0.93, "rev-vdW-DF2": -0.77, "optB88-vdW": -1.17, "spread": "0.40 eV (43%)"}, "vibrations": "estimated", "log10_prefactor_per_second_at_250_C": 11.8, "notes_on_the_results": {"doubts": ["By r²SCAN+rVV10 at 250 °C its H could return within a second, so its rate holds only if that H is carried off.", "Its saddle wasn't followed down to the reactants and the products.", "Its product has a HfC₁₁H₂₂N₃ with no bond to the face or the layer. Whether that would stay wasn't calculated.", "The search moved inhibitors by up to 2.7 Å across the face, and the energies include that. No barrier to those moves was calculated, so the layer may block more than this shows."]}}, "log10_rate_of_the_fastest_reaction_per_site_per_second": {"r²SCAN+rVV10": [4.0, 3.0, 2.0], "rev-vdW-DF2": [0.7, -0.1, -0.6], "optB88-vdW": [4.1, 3.9, 3.0], "spread": [3.4, 4.0, 3.6]}, "other_reactions": [{"equation": "HfCp(NMe₂)₃ → Hf(C₅H₅)(NMe₂)₂* + NMe₂*", "doubts": ["Some of these results are doubtful; see the notes after them."], "r²SCAN+rVV10": {"reaction_energy_eV": -0.08}, "notes_on_the_results": {"doubts": ["At 250 °C its product mostly falls back.", "Its saddle wasn't followed down to the reactants and the products.", "The search moved inhibitors by up to 3.0 Å across the face, and the energies include that. No barrier to those moves was calculated, so the layer may block more than this shows."]}}, {"equation": "[C₅HF₆O₂]* + HfCp(NMe₂)₃ → NMe₂* + [C₅HF₆O₂]Hf(C₅H₅)(NMe₂)₂*, where the inhibitor's group is in square brackets", "r²SCAN+rVV10": {"reaction_energy_eV": -0.67}, "notes_on_the_results": {"doubts": ["At 250 °C its product mostly falls back."]}}], "notes_on_the_results": {"doubts": ["The search moved inhibitors by up to 3.0 Å across the face, and the energies include that. No barrier to those moves was calculated, so the layer may block more than this shows."]}}, "SiO₂": "It wasn't calculated, since this layer isn't shown to stay at any of these temperatures, by any of the methods."}, "comparison": {"about": "These are calculated steps on ideal slabs, and no forecast of whether or where a film grows, even where the methods agree. A rule that we built on such steps called 22 of 50 published cases of selective deposition rightly (44%), where always saying “no selectivity” gets 25. What follows comes from the same states as the rates above. The precursor's uptake is how often an empty site gains it for at least a second. Where the bound molecule stays that long, every collision is assumed to count, less any that a calculated saddle before that state turns back. Otherwise it's the collisions times the chance of its likeliest reaction that leaves its central atom there. It has a range where a product can fall back or carry that atom off, or where the whole molecule, if it ignored its neighbours, would fill most sites but leaves within a second, as the further step that uses that state up takes a second or no time. Where r²SCAN+rVV10 has a by-product leave within that second, its calculated exit is the further step, and gives no range. By our own criterion the inhibitor stays where a lone molecule takes the layer's form within 100 s at 100 Pa, and then can't return to the gas within a second. A form that loses an H to a metal, or an acidic one to a bare metallic nitride's N or a metal's adsorbed O (whose hop to the metal is assumed), stays instead unless it's over 0.2 eV uphill in free energy, with that H adsorbed or gone as H₂ at 0.1 Pa, and always where we lack the H's energy. The layer is then taken to be complete, unless heat removes one of its molecules, or takes one over the top of a scission on a metal (other than a β hydrogen's), within a second, which may only thin it, and the precursor then has no rate. Nor has it where a form that wouldn't last crosses such a top, or loses one of two fragments other than H, sooner than it returns to the gas. Otherwise, where no form stays the surface is taken to be clean, though a few molecules may still break there, and where only another form does, whose layer wasn't calculated, the precursor has no rate. A layer is full by our own cut-off on what a further molecule gains, and a missing molecule's site is as it was before the inhibitor came. Further bonds, cross-links and reactions of a molecule's leftover ligands are left out, and only a few sorts of loss were searched. A form that has given off a by-product is assumed not to return, though on a hydroxylated oxide it might, by taking a neighbouring OH's proton.", "the_inhibitor's_fate": {"Cu(111)": {"note": "These leave out its decomposition, which has no calculated rate.", "r²SCAN+rVV10": ["stays unless it decomposes", "stays unless it decomposes", "stays unless it decomposes"], "rev-vdW-DF2": ["reacts too slowly to stay", "doesn't stay", "doesn't stay"], "optB88-vdW": ["stays unless it decomposes", "stays unless it decomposes", "stays unless it decomposes"]}, "SiO₂": {"r²SCAN+rVV10": ["reacts too slowly to stay", "reacts too slowly to stay", "reacts too slowly to stay"], "rev-vdW-DF2": ["reacts too slowly to stay", "reacts too slowly to stay", "reacts too slowly to stay"], "optB88-vdW": ["reacts too slowly to stay", "reacts too slowly to stay", "reacts too slowly to stay"], "HSE06-D3(BJ)": ["reacts too slowly to stay", "reacts too slowly to stay", "reacts too slowly to stay"], "ωB97M-V": ["reacts too slowly to stay", "reacts too slowly to stay", "reacts too slowly to stay"]}}, "log10_of_the_precursor's_uptake_on_Cu(111)_over_that_on_SiO₂": {"without the inhibitor": {"r²SCAN+rVV10": [0.0, -0.1, -0.8], "rev-vdW-DF2": [-1.6, -2.5, -3.1], "optB88-vdW": [-0.1, -0.8, -1.6], "spread": [1.6, 2.4, 2.3]}}, "at_250_C": {"the inhibitor": "By r²SCAN+rVV10, on Cu(111) the inhibitor stays unless it decomposes, and on SiO₂ it reacts too slowly to stay. On Cu(111) the layer's form lasts only if the H that it loses is carried off. On Cu(111) H₂O removes a better-held molecule of the layer in about 10^1 s (C₅HF₆O₂* + H₂O → Hhfac + OH*, +0.8 eV). What that leaves can differ from the calculated gap. On Cu(111) no rate is given for the layer's loss by heat. On SiO₂ the inhibitor would react in about 10^4.7 s, so a longer dose or a slightly lower barrier would leave some of it. By rev-vdW-DF2, on Cu(111) it doesn't stay.", "without the inhibitor": "By r²SCAN+rVV10, on Cu(111) the precursor is taken up by reacting (HfCp(NMe₂)₃ → C₁₁H₂₂HfN₃* + H*, by C–H scission), at about 10^4 s⁻¹. On Cu(111) that holds only if the H that it loses doesn't return, which is unlikely unless it reacts further, as the step is uphill in free energy even with that H gone as H₂. On SiO₂ the precursor is taken up by reacting (O–H* + HfCp(NMe₂)₃ → O–Hf(C₅H₅)(NMe₂)₂* + HNMe₂), at about 10^4 s⁻¹. Its calculated uptake is within tenfold on the two by r²SCAN+rVV10 and optB88-vdW, but at least tenfold faster on SiO₂ by rev-vdW-DF2. It's over 1 s⁻¹ on both by all 3 methods."}}, "run_times": {"about": "Measured hours of all the calculations that this pair draws on, most of which other records share. A card is a GPU.", "programs": ["dft", "dft", "PET-MAD-S 1.6.0", "dft-python", "simple-dftd3 1.7"], "r²SCAN+rVV10": {"core_hours": 2349.76, "card_hours": 0.39}, "rev-vdW-DF2": {"core_hours": 242.1}, "optB88-vdW": {"core_hours": 216.87}, "HSE06-D3(BJ)": {"core_hours": 2.56, "card_hours": 0.17}, "ωB97M-V": {"core_hours": 16.62, "card_hours": 0.37}, "searches, and other runs": {"core_hours": 993.54, "card_hours": 0.33}}}